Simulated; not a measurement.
{"formula": "Sr2Pd4In3Ga", "space_group": "P-4m2", "property": "electric field gradients and quadrupole couplings", "method": {"name": "r²SCAN", "program": "our DFT code", "known_error": "In our tests on 74 crystals, 83 quadrupole couplings of various elements lay typically 10% from the measured ones, and within 25% four times in five, though small ones can be far off."}, "notes": ["The gradients are for atoms at rest. Vzz is the tensor's principal value of largest size. A coupling is the size of eQVzz/h, for the isotope's tabulated quadrupole moment Q (Stone, IAEA, INDC(NDS)-0833, 2021). A site's number counts its element's sites in the structure's order.", "Spin–orbit coupling is left out, which can move the gradients at and beside In. In our tests it moved some heavy elements' by next to nothing, and Bi's in Bi₂Se₃ by over half."], "caution": "Some of these results are doubtful; see the notes after them.", "structure": {"cell": {"a": 4.726, "c": 10.173}, "sites": [["Sr", "2g", 0, 0.5, 0.2432], ["Pd", "1a", 0, 0, 0], ["Pd", "1b", 0.5, 0.5, 0], ["Pd", "2g", 0, 0.5, 0.6146], ["In", "1c", 0.5, 0.5, 0.5], ["In", "2g", 0, 0.5, 0.8756], ["Ga", "1d", 0, 0, 0.5]], "relaxed_in": "r²SCAN", "starting_structure": "a calculated one from the Alexandria database"}, "values": {"sites": {"Sr": {"Vzz_1e21_V_per_m2": -0.46, "asymmetry": 0.17, "isotope": "87Sr", "quadrupole_coupling_size_MHz": 3.41, "highest_NQR_line_MHz": 0.567}, "Pd1": {"Vzz_1e21_V_per_m2": 7.03, "asymmetry": 0.0, "isotope": "105Pd", "quadrupole_coupling_size_MHz": 112, "highest_NQR_line_MHz": 33.7}, "Pd2": {"Vzz_1e21_V_per_m2": 6.93, "asymmetry": 0.0, "isotope": "105Pd", "quadrupole_coupling_size_MHz": 111, "highest_NQR_line_MHz": 33.2}, "Pd3": {"Vzz_1e21_V_per_m2": -1.24, "asymmetry": 0.28, "isotope": "105Pd", "quadrupole_coupling_size_MHz": 19.8, "highest_NQR_line_MHz": 5.85}, "In1": {"Vzz_1e21_V_per_m2": 5.97, "asymmetry": 0.0, "isotope": "115In", "quadrupole_coupling_size_MHz": 111, "highest_NQR_line_MHz": 18.6}, "In2": {"Vzz_1e21_V_per_m2": -3.8, "asymmetry": 0.01, "isotope": "115In", "quadrupole_coupling_size_MHz": 70.8, "highest_NQR_line_MHz": 11.8}, "Ga": {"Vzz_1e21_V_per_m2": 2.97, "asymmetry": 0.0, "Vzz_axis": "along c", "isotope": "69Ga", "quadrupole_coupling_size_MHz": 12.3, "highest_NQR_line_MHz": 6.14}}}, "ground_state": {"method": "r²SCAN", "program": "our DFT code", "energy_above_hull_meV_per_atom": 63, "magnetic_order": "none"}, "notes_on_the_results": {"notes": ["By Löwdin's projections, Ga's p orbital along the axis of Vzz holds 0.69 electrons, and the two across it 0.70 each on average. These counts move charge from anions to cations, so they compare only between sites with like neighbours, and to about 0.03 electron. In our tests an imbalance of under 0.2 electron followed the gradient poorly.", "The gradient at Pd1, Pd2 and Pd3 is what is left of large parts that cancel. In our repeats of gradients over 0.3 × 10²¹ V/m² that passed our other checks, our DFT code's and VASP's sizes differed by over a quarter at 3 of 36 sites of Pd and 12 of 55 of Pt.", "At Sr, Pd1, Pd2, Pd3, In1 and In2, a coarser mesh of k-points may change the gradient by up to a quarter, or by 0.04 × 10²¹ V/m² where it is small."]}, "run_times": {"this_property": ["Our DFT code, r²SCAN single point with electric field gradients (10 atoms, 1,728 k-points): 34 s on 16 vCPUs (AMD EPYC).", "Our DFT code, r²SCAN single point with electric field gradients (10 atoms, 784 k-points): 52 s on 4 vCPUs (AMD EPYC).", "Our DFT code, r²SCAN single point (10 atoms, 384 k-points): 42 s on 4 vCPUs (AMD EPYC).", "Together these used 15 vCPU-minutes."]}}